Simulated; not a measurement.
{"formula": "AgCoO2", "space_group": "P6_3/mmc", "property": "self-trapping of a carrier as a small polaron", "of": {"carrier": "hole"}, "method": {"name": "r²SCAN supercell at one k-point, searched from several distortions in PBEsol, with the carrier's self-interaction avoided by taking its energy from an orbital of the distorted, neutral cell and its forces from a run with a twentieth of it, and corrected for the cell's size", "program": "VASP 6.6.1, with our DFT code for the permittivities, and pydefect 0.10.1 for the correction", "known_error": "In 34 cases in oxides and halides, of which only three were free holes, it agreed with measurement on whether a carrier traps itself."}, "notes": ["The remaining notes are on the crystal's structure and ground state.", "r²SCAN puts Cu's and Ag's filled d levels too high, so such a compound's gap is typically 0.8 to 1.5 eV too narrow, and can close."], "values": {"trapping_energy_eV": null}, "structure": {"cell": {"a": 2.859, "c": 24.565}, "sites": [["Ag", "2a", 0, 0, 0], ["Ag", "2c", "1/3", "2/3", 0.25], ["Co", "4f", "1/3", "2/3", 0.625], ["O", "4e", 0, 0, 0.0861], ["O", "4f", "1/3", "2/3", 0.1639]], "relaxed_in": "r²SCAN", "starting_structure": "a calculated one from the Materials Project"}, "ground_state": {"method": "r²SCAN", "program": "our DFT code", "energy_above_hull_meV_per_atom": 0, "magnetic_order": "none"}, "notes_on_the_results": {"notes": ["The supercell has 144 atoms, and its images lie 8.6 Å apart. In that cell, at one mean-value k-point, away from Γ, VASP relaxed six starting distortions with PBEsol, in which none gave a state that counts as trapped, and then the likeliest of them with r²SCAN. In r²SCAN, at that k-point, the undistorted cell's highest filled orbital is 62% on Co, 20% on Ag and 18% on O, counting only what lies within spheres about the atoms. The hole's level is the energy of the highest filled orbital of the distorted, neutral cell.", "No starting structure that finished left the hole localised."]}, "run_times": {"this_property": ["Our DFT code, r²SCAN single point (16 atoms, 64 k-points): 5 s on 4 vCPUs (AMD EPYC).", "Our DFT code, r²SCAN DFPT Γ-point phonons, permittivity and Born charges with their ground state (16 atoms, 242 k-points, further k-points of its own for the field's response): 3.3 min on 16 vCPUs (Intel Xeon).", "pydefect, finite-size charge corrections, 2 runs: 3 to 4 s each on 4 vCPUs (AMD EPYC)."]}}